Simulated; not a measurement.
{"step": "Al(C2H5)(Cp)* → Al(C2H5)* + (Cp)*", "abbreviations": {"Cp": "cyclopentadienyl, C5H5"}, "face": "Al₃Ti(110)", "about": "Part of a network of reactions for the thermal atomic layer deposition of Al3Ti on itself. The slab was cut from the crystal at rev-vdW-DF2's lattice (a = 3.833, c = 8.610 Å), and is 8.1 Å thick, with its lowest 57% of atoms held and Al outermost. In rev-vdW-DF2 it had the lowest surface energy of 23 endings of 9 low-index faces that aren't polar, each in its smallest cell, at chemical potentials midway between those of the film's equilibria with its two neighbouring solids. In rev-vdW-DF2's tests of this slab with Cl, CO and an adatom, a finer k-mesh than the energies' moved an energy of adsorption by up to 0.03 eV (1.9%), a wider cell (where the site was the same) by 0.007 eV (0.5%), and more held layers by 0.07 eV (4.5%), where the percentages are of those energies' mean size.", "method": "Plane-wave PAW DFT in our DFT code. rev-vdW-DF2 made the structures and vibrations, from starts that learned potentials proposed, and r²SCAN+rVV10, optB88-vdW and RPBE are single points on those structures. optB88-vdW is close kin to rev-vdW-DF2, so their agreement shows little, and RPBE has no dispersion, so it binds large fragments too weakly. A star marks what is adsorbed. Each fragment is alone in its cell on a clean face, where a film that grows is crowded and rough. Energies are electronic, with no zero-point energy unless they say so. The slab is Al66Ti18, with its lowest 48 atoms held, in a cell of 1.40 nm² by 27.5 Å, with a dipole correction. Its k-mesh is 2×2 shifted for structures and 3×3 shifted for energies, which are extrapolated from a Gaussian smearing of 0.2 eV. Each energy had a search for lower electronic states. rev-vdW-DF2's also tested for a magnet, and the other methods have spin only where it found one. Wavenumbers are with the slab held still, so by the reduced mass the stretch of a bond to one of its atoms is too low, by up to about half where that atom is much the lighter. Reactants and products are each at their lowest found, and apart, from runs that aren't among those timed here. Atoms count as bonded within 1.22 times the sum of their covalent radii plus 0.1 Å, and hollows of different stacking aren't told apart.", "search": "The learned potential PET-MAD began 32 scans, and refined the lowest, which it also tried at 24 other places. Another learned potential climbed from 32 copies of the lowest tops. DFT tried 2 of the lowest paths, and a lower one may exist. Moves between sites and conformers are taken to be faster than the step. One calculator jumped between all these structures, which is the likely cause of any warning on its trajectory's energy.", "known_errors": ["Against 15 barriers of small molecules on Ru, Rh, Ir and NiAl, derived from measurements (three are those of functionals that match molecular beams, one of them RPBE), the mean absolute error was 0.41 eV (46% of the mean size) in rev-vdW-DF2, 0.50 (55%) in r²SCAN+rVV10, 0.35 (39%) in optB88-vdW and 0.16 (18%) in RPBE. On average rev-vdW-DF2 put the 7 from the gas 0.56 eV (77%) too low, the 5 splittings on the surface 0.29 eV (31%) too low and the 3 recombinations 0.28 eV (22%) too high. In rev-vdW-DF2, 29 differences between them of over 0.2 eV (0.87 on average) were 58% off, and 86% had the right sign. So rev-vdW-DF2 missed our pass mark (0.2 eV and 25%, with differences under 50% off and 85% right in sign). RPBE met it. Trends between faces are barely tested. No measured case had a halogen, a precursor or a large ligand, or was on Mo or a silicide.", "In all 26 whole reactions that were checked against tabulated enthalpies (of metal halides, carbonyls and RuO₄), all four methods put the way from the gaseous precursor to the film too far uphill, by a mean 1.6 to 1.9 eV a molecule (47% to 57% of the mean size). Their spread doesn't show this error, and how it's shared among the steps is unknown.", "A random 162 steps were searched again on PET-MAD alone, about three times as hard and from another seed. In rev-vdW-DF2 its top was over 0.1 eV lower (about 14% of a typical barrier) in 24, and that much higher in 11. Only 10 of the lower ones were converged saddles that lead to the products, and those were at most 0.5 eV lower.", "As a test of the program alone, VASP made r²SCAN+rVV10 single points on the same structures for 1099 steps of smaller fragments without spin. Its barriers differed from our DFT code's by a mean 0.004 eV (0.6% of their mean size), and by at most 0.03."], "outcome": "The top is a saddle that was converged on DFT's forces, with a negative curvature along its mode. DFT relaxations from its two sides gave the structures before and after it. Those could stop at 0.05 eV/Å, so either may be a shelf and no true minimum.", "top_above_the_reactants_eV": {"rev-vdW-DF2": 0.19, "r²SCAN+rVV10": 0.2, "optB88-vdW": 0.17, "RPBE": 0.16, "range": "0.04 eV, 22% of their mean size (0.03 eV without RPBE)"}, "reaction_energy_eV": {"rev-vdW-DF2": -0.05, "r²SCAN+rVV10": -0.04, "optB88-vdW": -0.06, "RPBE": -0.27, "range": "0.23 eV, 219% of their mean size (0.02 eV without RPBE)", "signs": "agree"}, "rates": {"about": "By transition-state theory, at kT/h over the highest in free energy of the top and the two sides, with no tunnelling, diffusion or count of equivalent paths. Where two fragments meet, a constant is per site, and is to be multiplied by both coverages. The adsorbate's atoms vibrate harmonically on a rigid slab, with imaginary modes and those under 50 cm⁻¹ raised to that, which understates the entropy of what is loosely bound.", "°C": [200, 300, 400], "forward": {"rev-vdW-DF2_zero_point_change_to_the_top_eV": 0.0, "rev-vdW-DF2_prefactor_over_the_top_at_300_°C_per_s": "2.5e+12", "log10_rate_constant_per_s": {"rev-vdW-DF2": [10.4, 10.8, 11.0], "r²SCAN+rVV10": [10.2, 10.6, 10.9], "optB88-vdW": [10.6, 10.9, 11.1], "RPBE": [10.7, 11.0, 11.2], "range": [0.5, 0.4, 0.3], "range_without_RPBE": [0.4, 0.3, 0.2]}}, "backward": {"rev-vdW-DF2_zero_point_change_to_the_top_eV": 0.01, "rev-vdW-DF2_prefactor_over_the_top_at_300_°C_per_s": "2.0e+11", "log10_rate_constant_per_s": {"rev-vdW-DF2": [8.7, 9.1, 9.4], "r²SCAN+rVV10": [8.6, 9.0, 9.3], "optB88-vdW": [8.7, 9.2, 9.5], "RPBE": [6.6, 7.4, 7.9], "range": [2.1, 1.8, 1.6], "range_without_RPBE": [0.1, 0.2, 0.2]}}}, "in_rev-vdW-DF2": {"apart": {"Al(C2H5)(Cp)*": "Al to 2 Al and 1 Ti; C to 1 Al", "Al(C2H5)*": "Al to 4 Al and 1 Ti", "(Cp)*": "C to 1 Al (×2)"}, "along_the_path": {"before": {"eV_against_the_top_on_the_structures_mesh": -0.16, "parting_Al1–C9_Å": 2.49, "bonded": "Al to 3 Al and 1 Ti; C to 1 Al"}, "top": {"eV_against_the_top_on_the_structures_mesh": 0.0, "parting_Al1–C9_Å": 2.85, "bonded": "Al to 4 Al and 1 Ti; C to 1 Al"}, "after": {"eV_against_the_top_on_the_structures_mesh": 0.0, "parting_Al1–C9_Å": 3.0, "bonded": "Al to 5 Al and 1 Ti; C to 1 Al"}}, "at_the_top": {"bonds_to_the_slab_Å": {"Al1–Al(s)": [2.64, 2.66, 2.68, 3.17], "Al1–Ti(s)": [3.08], "C13–Al(s)": [2.23]}, "own_bonds_Å": {"Al1–C2": 2.02, "C2–C5": 1.53, "C9–C11": 1.41, "C11–C13": 1.44, "C13–C15": 1.43, "C9–C17": 1.43, "C15–C17": 1.4}, "bader_charge_e": -0.65, "bader_charges_e": {"Al1": 0.73, "C2": -0.63, "C5": 0.03, "C9": -0.14, "C11": -0.17, "C13": -0.39, "C15": -0.09, "C17": -0.09}, "work_function_eV": {"clean": 4.3, "with_it": 4.16}, "d_band_centre_of_the_bonded_atoms_when_clean_eV": 1.23, "largest_move_of_a_slab_atom_Å": 0.23, "wavenumbers_cm-1": "44 54 62 72 89 104 122 157 166 185 206 232 243 270 538 574 578 606 717 739 750 811 820 841 862 902 935 984 985 1003 1048 1055 1109 1156 1208 1240 1331 1352 1360 1396 1405 1431 1437 1445 2908 2916 2951 2962 2979 3088 3108 3115 3125 3137", "structure_Å": "Al1 0.00 0.00 1.22; C2 -1.03 0.50 2.88; H3 -1.29 1.57 2.80; H4 -0.30 0.45 3.71; C5 -2.28 -0.32 3.22; H6 -2.72 -0.01 4.18; H7 -3.06 -0.19 2.44; H8 -2.07 -1.40 3.28; C9 1.15 -1.93 2.98; H10 0.11 -1.91 3.30; C11 1.80 -3.05 2.45; H12 1.37 -4.05 2.33; C13 3.19 -2.72 2.29; H14 3.99 -3.46 2.23; C15 3.35 -1.37 2.74; H16 4.29 -0.82 2.77; C17 2.10 -0.88 3.14; H18 1.91 0.11 3.54; Ti(s) 1.95 0.00 -1.16; Al(s) -0.77 0.05 -1.32; Al(s) 0.66 -2.31 0.12; Al(s) -2.01 -2.13 0.00; Al(s) 0.67 2.29 -0.02; Al(s) 3.39 -2.15 0.14"}}, "doubts": ["Some of these results are doubtful; see the notes after them."], "notes_on_the_results": {"doubts": ["On a rigid slab the saddle has no imaginary mode, so its lowest one is left out of the rates."]}, "run_times": ["a search for a fragment's poses with the learned potential PET-MAD (102 atoms): 873 s on 16 vCPUs (AMD EPYC).", "a search for a step's saddles with the learned potential PET-MAD (102 atoms): 914 s on 16 vCPUs (AMD EPYC).", "rev-vdW-DF2 search for a saddle and its ends in our DFT code, with the learned potential PET-MAD choosing the steps, 2 runs (102 atoms): 127 to 969 s each on 16 vCPUs (AMD EPYC, Intel Xeon).", "rev-vdW-DF2 relaxation of a slab in our DFT code (84 atoms): 22 s on 16 vCPUs (AMD EPYC).", "rev-vdW-DF2 single point on a slab in our DFT code, with a search for lower electronic states, 3 runs (84 to 102 atoms): 15 to 220 s each on 16 vCPUs (AMD EPYC).", "r²SCAN+rVV10 single point on a slab in our DFT code, with a search for lower electronic states, 2 runs (84 to 102 atoms): 85 to 198 s each on 16 vCPUs (AMD EPYC).", "optB88-vdW single point on a slab in our DFT code, with a search for lower electronic states, 2 runs (84 to 102 atoms): 29 to 42 s each on 16 vCPUs (AMD EPYC).", "RPBE single point on a slab in our DFT code, with a search for lower electronic states, 2 runs (84 to 102 atoms): 21 to 39 s each on 16 vCPUs (AMD EPYC).", "searches for saddles and their ends with a learned potential, and not DFT (102 atoms): 10 s on one shared H100.", "rev-vdW-DF2 force constants of an adsorbate by finite differences in our DFT code, 3 runs (102 atoms): 462 to 1,717 s each on 16 vCPUs (AMD EPYC, Intel Xeon)."]}